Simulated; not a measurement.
{"formula": "Y3Ag4ScS8", "space_group": "R-3m", "property": "band gap", "method": {"name": "HSE06, without phonons or spin–orbit coupling, but for the values that name the coupling", "program": "dft", "known_error": "In our tests on 80 compounds of Cu or Ag, HSE06 missed the measured gap by 0.35 eV on average, and was usually too narrow."}, "notes": ["Whether the gap is direct is left open, since the calculated cell is nearly 4 copies of a smaller one, whose bands it folds together."], "structure": {"cell": {"a": 7.877, "c": 18.436}, "sites": [["Ag", "3a", 0, 0, 0], ["Ag", "9e", 0.5, 0, 0], ["Y", "9d", 0.5, 0, 0.5], ["Sc", "3b", 0, 0, 0.5], ["S", "6c", 0, 0, 0.2475], ["S", "18h", 0.1613, 0.8387, 0.579]], "relaxed_in": "r²SCAN+rVV10", "starting_structure": "a calculated one from the Alexandria database"}, "values": {"band_gap_eV": 2.68, "gap_type": null, "least_direct_gap_eV": null, "band_gap_with_spin_orbit_eV": 2.67}, "ground_state": {"method": "r²SCAN+rVV10", "program": "dft", "energy_above_hull_meV_per_atom": 38, "band_gap_eV": 1.9, "magnetic_order": "none"}, "notes_on_the_results": {"notes": ["The gap with spin–orbit coupling is HSE06's, less the 0.01 eV that the coupling takes from the gap in r²SCAN on this structure.", "The remaining notes are on the crystal's structure and ground state.", "The crystal's relaxation began in space group C2/m with 16 atoms in the primitive cell, and ended within 0.03 Å of the higher symmetry of space group R-3m."]}, "run_times": {"this_property": ["HSE06 single point with band energies (16 atoms, 3×3×3 k-mesh, bands at 4 k-points): 27 s on 16 vCPUs (AMD EPYC).", "r²SCAN single point, 2 runs (16 atoms): 10 s (3×3×3 k-mesh) and 11 s (5×5×5 k-mesh) on 4 vCPUs (AMD EPYC).", "r²SCAN single point with band energies (16 atoms, 3×3×3 k-mesh, bands at 41 k-points): 11 s on 16 vCPUs (AMD EPYC).", "r²SCAN single point with band energies (16 atoms, 3×3×3 k-mesh, bands at 16 k-points): 10 s on 4 vCPUs (AMD EPYC).", "r²SCAN+SOC single point with band energies (16 atoms, 3×3×3 k-mesh, with a search for the band edges over many further k-points): 12 s on 16 vCPUs (AMD EPYC).", "Together these used 15 vCPU-minutes.", "Of these, the runs added for a study of the band edges with spin–orbit coupling (methods run: r²SCAN, r²SCAN+SOC) used 8.2 vCPU-minutes.", "A calculation may also rest on runs that weren't added for it."]}}